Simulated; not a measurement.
{"title": "The residual resistivity of RuAl (CsCl type) with Mg on sites of Ru, 2.8 for each 100 of all its sites, which is 6% of its Ru sites", "composition, at.%": {"Ru": 47.2, "Al": 50.0, "Mg": 2.8}, "the perfect crystal": "RuAl (CsCl type), Pm-3m (221)", "series": ["The residual resistivity of RuAl (CsCl type) with Mg on sites of Ru", "The residual resistivity of RuAl (CsCl type) with defects, about 3 for each 100 of all the crystal's sites", "The residual resistivity of aluminides with Mg on sites of the other element, about 3 for each 100 of all the crystal's sites"], "method": "The Kubo–Greenwood formula, summed by our own script on the levels and velocities of plane-wave PAW DFT in VASP 6.6.1, in r²SCAN, PBEsol and LDA, all on structures that PBEsol relaxed at 400 eV on 2×2×2 k-points. Each method has one self-consistent run on each cell, on 8 other inequivalent k-points, at 400 eV, with a Gaussian smearing of 0.1 eV and the PBE PAW datasets Mg, Al and Ru. The runs have no spin, and no moments were tried. A periodic cell conducts perfectly by itself, so each one's conductivity, as a mean over directions, was summed with an added scattering rate η of 0.1 to 0.5 eV (a Lorentzian's half width), and fitted to 1/(ρ + aη) + cη. The result is the cells' mean ρ, and the extrapolation is our own. The atoms are at rest, so it leaves out phonons, as well as grain boundaries, surfaces, spin–orbit coupling and localisation beyond the cell.", "structures found by": "Three supercells of different shapes each had 106 Ru and 106 Al sites. In each, 6 random Ru atoms were replaced by Mg. Each cell was shaken and relaxed on the learned potential PET-MAD, and PBEsol then relaxed its atoms and its cell. The disorder is frozen in, and wasn't annealed. We didn't calculate whether the crystal would hold so much, or would hold it in this form, so a real film may instead have other defects, clusters or a second phase.", "our tests": "We compared about 680 of our results with about 3 defects for each 100 sites, in PBEsol, with the dilute limit by another method and program, which they needn't match exactly. In hosts with ample carriers, about 530 defects with no spin gave a median of 0.99 times that limit, with four fifths between 0.78 and 1.22 times, and all between 0.3 and 2.5. Another 70 weak scatterers, whose limit is under 5 µΩ·cm, gave 0.8 to 2.3 times, and 34 that were run with spin 0.2 to 1.9. In semimetals and other hosts with few carriers, 46 gave 0.1 to 3.3 times. That leaves out the cases that we call unresolved and ten whose guests lay in another place, and no larger amount was compared. The functionals share these errors, so their spread is no bound on them.", "lab check": "This method narrowly passed its lab check on crystals. r²SCAN (or PBEsol, for three with moments) was off by a factor of 1.32 on average, where our limit for passing is 1.35, against the measured residual resistivities of 21 crystals with 2 to 26% of vacancies or solutes. It gave 0.6 to 1.3 times the measured value, but 3.5 times for one nitride whose perfect crystal is unstable. It put in the right order all ten pairs that differ only in amount, and whose measured values differ by over 20%. None had interstitials or exchanged atoms, and none was of NiAl, TiN, Ru, Mo, Rh or Ir.", "results": {"r²SCAN": {"the residual resistivity, in µΩ·cm": 23.2, "the same from each cell alone, µΩ·cm": [23.5, 21.0, 24.9], "the same from η of 0.2 to 0.6 eV, µΩ·cm": 25.1, "the same for the perfect crystal, which should give zero, µΩ·cm": 0.2, "states at the Fermi level, per eV and atom": 0.7, "the perfect crystal's states there": 0.78}, "PBEsol": {"the residual resistivity, in µΩ·cm": 23.6, "the same from each cell alone, µΩ·cm": [24.0, 22.4, 24.4], "the same from η of 0.2 to 0.6 eV, µΩ·cm": 25.6, "the same for the perfect crystal, which should give zero, µΩ·cm": 0.2, "states at the Fermi level, per eV and atom": 0.74, "the perfect crystal's states there": 0.81}, "LDA": {"the residual resistivity, in µΩ·cm": 23.6, "the same from each cell alone, µΩ·cm": [24.0, 22.4, 24.3], "the same from η of 0.2 to 0.6 eV, µΩ·cm": 25.6, "the same for the perfect crystal, which should give zero, µΩ·cm": 0.2, "states at the Fermi level, per eV and atom": 0.73, "the perfect crystal's states there": 0.81}}, "the methods' range, as % of their mean": 2, "the resistivity over the number of defects for each 100 of all the sites, µΩ·cm": {"r²SCAN": 8.2, "PBEsol": 8.3, "LDA": 8.3}, "the relaxed cells, in PBEsol": {"density, g/cm³": 7.68, "the perfect crystal's density, g/cm³": 8.06, "swelling over the perfect crystal with as many sites, % by volume (unsure by 0.5 points or more)": 1.4, "the largest principal strain of any cell against the perfect crystal, at equal volumes, % (unsure by up to 2 points)": 0.3, "rms move of the atoms from their sites, Å": 0.09, "shortest and typical distance from an atom of the first element to the nearest of the second, Å": {"Mg–Mg": [3.1, 4.72], "Mg–Ru": [2.76, 2.85], "Mg–Al": [2.63, 2.7], "Ru–Ru": [2.88, 2.96], "Ru–Al": [2.46, 2.54], "Al–Al": [2.72, 2.88]}}, "the first cell": {"vectors, Å": [[-0.002, -11.968, 5.98], [2.987, -5.986, -11.965], [14.939, 2.995, 2.991]], "atoms, Å": [["Mg", 2.98, -8.98, -9.06], ["Mg", 6.03, -12.07, -5.95], ["Mg", 5.98, -11.96, 2.99], ["Mg", 5.94, -8.96, -5.94], ["Mg", 9.0, -5.94, -9.04], ["Mg", 14.9, -2.95, -2.93], ["Al", 4.39, -10.63, -7.57], ["Al", 4.49, -16.44, -4.5], ["Al", 4.38, -13.54, -4.38], ["Al", 4.49, -13.47, -1.49], ["Al", 4.33, -10.51, -4.34], ["Al", 4.51, -10.5, -1.51], ["Al", 4.4, -10.4, 1.39], ["Al", 4.41, -10.37, 4.55], ["Al", 4.47, -7.26, -7.48], ["Al", 4.38, -7.37, -4.4], ["Al", 4.52, -7.48, -1.52], ["Al", 4.5, -7.51, 1.48], ["Al", 4.6, -7.59, 4.36], ["Al", 4.48, -4.49, -7.47], ["Al", 4.47, -4.47, -4.46], ["Al", 4.5, -4.47, -1.49], ["Al", 4.47, -4.49, 1.51], ["Al", 7.61, -10.46, -7.65], ["Al", 4.39, -13.53, 1.43], ["Al", 4.43, -1.56, -1.39], ["Al", 4.39, -1.57, 1.43], ["Al", 7.38, -16.35, -4.58], ["Al", 7.58, -13.57, -4.37], ["Al", 7.47, -13.48, -1.49], ["Al", 7.63, -10.49, -4.32], ["Al", 7.46, -10.48, -1.51], ["Al", 7.57, -10.41, 1.38], ["Al", 7.55, -10.39, 4.57], ["Al", 7.47, -7.45, -7.49], ["Al", 7.57, -7.37, -4.41], ["Al", 7.46, -7.47, -1.52], ["Al", 7.48, -7.5, 1.46], ["Al", 7.46, -7.48, 4.47], ["Al", 10.45, -13.47, -4.49], ["Al", 7.39, -4.42, -7.39], ["Al", 7.49, -4.46, -4.47], ["Al", 7.47, -4.47, -1.5], ["Al", 7.48, -4.49, 1.48], ["Al", 10.43, -10.47, -7.47], ["Al", 7.56, -13.54, 1.42], ["Al", 7.55, -1.58, -1.41], ["Al", 7.57, -1.58, 1.39], ["Al", 10.5, -7.58, -7.4], ["Al", 7.58, -10.38, 7.37], ["Al", 10.48, -13.49, -1.48], ["Al", 10.43, -10.48, -4.49], ["Al", 10.47, -10.46, -1.51], ["Al", 10.44, -10.47, 1.49], ["Al", 10.45, -10.46, 4.48], ["Al", 10.45, -7.48, -4.49], ["Al", 10.5, -7.46, -1.51], ["Al", 10.44, -7.49, 1.5], ["Al", 10.47, -7.46, 4.46], ["Al", 13.44, -13.42, -4.49], ["Al", 10.58, -4.43, -7.39], ["Al", 10.5, -4.49, -4.49], ["Al", 10.51, -4.49, -1.51], ["Al", 10.44, -4.52, 1.5], ["Al", 10.45, -4.5, 4.48], ["Al", 10.46, -1.49, -4.47], ["Al", 10.47, -1.49, -1.51], ["Al", 10.44, -1.49, 1.51], ["Al", 13.44, -7.49, -7.49], ["Al", 10.43, 1.51, 1.51], ["Al", 13.44, -13.45, -1.49], ["Al", 13.45, -10.49, -4.48], ["Al", 13.43, -10.47, -1.49], ["Al", 13.44, -10.48, 1.5], ["Al", 13.43, -10.47, 4.5], ["Al", 13.47, -7.48, -4.49], ["Al", 13.45, -7.48, -1.5], ["Al", 13.45, -7.49, 1.5], ["Al", 13.42, -7.5, 4.47], ["Al", 13.44, -7.47, 7.47], ["Al", 13.45, -4.49, -7.47], ["Al", 13.41, -4.59, -4.57], ["Al", 13.36, -4.59, -1.41], ["Al", 13.45, -4.5, 1.48], ["Al", 13.41, -4.5, 4.45], ["Al", 16.42, -10.47, -4.49], ["Al", 13.37, -1.38, -4.55], ["Al", 13.34, -1.39, -1.38], ["Al", 13.44, -1.49, 1.5], ["Al", 13.33, -1.59, 4.38], ["Al", 13.44, 1.51, 1.52], ["Al", 16.32, -4.38, -7.56], ["Al", 16.41, -13.45, -1.51], ["Al", 16.43, -10.48, -1.49], ["Al", 16.39, -10.5, 1.52], ["Al", 1.49, -13.47, 1.51], ["Al", 16.38, -7.55, -4.4], ["Al", 16.45, -7.48, -1.5], ["Al", 1.46, -10.49, -1.49], ["Al", 1.5, -10.48, 1.49], ["Al", 1.49, -10.46, 4.47], ["Al", 16.44, -4.48, -4.48], ["Al", 16.52, -4.57, -1.43], ["Al", 1.45, -7.47, -1.51], ["Al", 1.49, -7.49, 1.48], ["Al", 4.36, -13.54, -7.6], ["Al", 16.47, -1.44, -4.55], ["Al", 1.56, -4.39, -4.38], ["Al", 1.45, -4.48, -1.48], ["Al", 1.57, -4.62, 1.44], ["Al", 1.48, -1.48, -1.48], ["Al", 4.56, -7.37, -10.54], ["Ru", 14.88, -2.98, 5.92], ["Ru", 17.92, -14.94, -3.0], ["Ru", 2.97, -14.96, -5.99], ["Ru", 2.97, -14.97, -2.98], ["Ru", 3.04, -11.99, -5.98], ["Ru", 2.94, -12.0, -2.94], ["Ru", 2.97, -11.97, -0.01], ["Ru", 3.05, -11.96, 2.99], ["Ru", 3.12, -8.98, -6.06], ["Ru", 2.98, -8.98, -2.94], ["Ru", 2.96, -8.95, -0.05], ["Ru", 2.97, -8.98, 2.96], ["Ru", 2.96, -6.0, -9.01], ["Ru", 2.9, -5.96, -5.96], ["Ru", 2.95, -5.95, -2.94], ["Ru", 3.02, -6.01, -0.03], ["Ru", 3.01, -6.01, 3.06], ["Ru", 2.96, -3.01, -5.99], ["Ru", 3.0, -2.96, -2.94], ["Ru", 2.93, -3.03, 0.02], ["Ru", 3.0, 0.03, -0.03], ["Ru", 5.93, -14.83, -6.0], ["Ru", 5.97, -14.96, -2.98], ["Ru", 5.98, -11.98, -3.08], ["Ru", 5.98, -11.97, 0.06], ["Ru", 5.87, -8.98, -8.87], ["Ru", 5.98, -8.96, -3.1], ["Ru", 5.98, -8.98, -0.03], ["Ru", 6.01, -9.09, 2.94], ["Ru", 5.99, -8.97, 5.97], ["Ru", 6.05, -5.96, -8.98], ["Ru", 5.99, -6.0, -5.94], ["Ru", 5.99, -5.96, -2.99], ["Ru", 5.98, -5.98, 0.0], ["Ru", 6.01, -6.01, 2.94], ["Ru", 5.95, -2.97, -5.95], ["Ru", 5.99, -2.9, -2.98], ["Ru", 5.98, -3.0, 0.01], ["Ru", 5.99, -2.9, 2.96], ["Ru", 5.98, 0.01, 0.01], ["Ru", 9.0, -15.08, -2.96], ["Ru", 8.88, -11.98, -5.99], ["Ru", 9.0, -12.0, -2.95], ["Ru", 8.98, -11.97, -0.02], ["Ru", 8.9, -11.96, 2.99], ["Ru", 8.87, -8.98, -5.98], ["Ru", 9.0, -8.95, -2.96], ["Ru", 8.99, -8.95, -0.05], ["Ru", 8.97, -8.97, 2.98], ["Ru", 9.02, -8.91, 5.97], ["Ru", 8.98, -5.97, -6.03], ["Ru", 9.01, -5.95, -2.96], ["Ru", 8.97, -5.99, -0.02], ["Ru", 8.95, -5.99, 2.99], ["Ru", 9.0, -3.02, -5.99], ["Ru", 8.99, -3.0, -2.98], ["Ru", 9.03, -3.05, -0.01], ["Ru", 8.96, -3.01, 3.0], ["Ru", 8.98, 0.0, -0.01], ["Ru", 11.97, -14.94, -2.99], ["Ru", 11.94, -11.96, -5.99], ["Ru", 11.94, -11.97, -3.0], ["Ru", 11.92, -11.94, -0.02], ["Ru", 11.93, -11.95, 2.99], ["Ru", 11.97, -9.01, -5.96], ["Ru", 11.97, -8.98, -3.01], ["Ru", 11.95, -8.98, 0.01], ["Ru", 11.95, -8.98, 2.98], ["Ru", 11.94, -8.97, 5.99], ["Ru", 11.88, -5.99, -8.98], ["Ru", 11.95, -6.02, -6.0], ["Ru", 11.97, -5.99, -3.0], ["Ru", 11.93, -6.02, 0.04], ["Ru", 11.95, -5.99, 2.98], ["Ru", 11.95, -5.98, 5.97], ["Ru", 12.0, -2.97, -5.95], ["Ru", 12.04, -2.99, -2.99], ["Ru", 11.94, -2.99, 0.02], ["Ru", 11.91, -3.03, 2.95], ["Ru", 11.91, 0.04, 0.04], ["Ru", 11.93, 0.01, 2.99], ["Ru", 14.9, -14.92, -3.02], ["Ru", 14.93, -11.96, -3.0], ["Ru", 14.93, -11.96, 0.0], ["Ru", 14.92, -12.02, 3.02], ["Ru", 14.92, -8.99, -5.98], ["Ru", 14.92, -9.0, -2.97], ["Ru", 14.93, -8.98, 0.0], ["Ru", 14.93, -8.98, 3.0], ["Ru", 14.93, -8.97, 5.98], ["Ru", 15.02, -5.99, -5.99], ["Ru", 14.97, -5.93, -2.98], ["Ru", 14.94, -6.0, 0.0], ["Ru", 14.93, -6.0, 3.0], ["Ru", 14.89, -6.02, 5.93], ["Ru", 14.93, -2.98, -5.92], ["Ru", 14.92, -2.98, -0.07], ["Ru", 14.92, -3.01, 2.98], ["Ru", 14.93, 0.03, 0.03], ["Ru", 14.92, 0.01, 3.08]]}, "run_times": ["relaxations with the learned potential PET-MAD, and not DFT, 4 runs (212 atoms): 20 to 30 s each on 4 vCPUs (AMD EPYC).", "PBEsol relaxation, in VASP, 4 runs (212 atoms): 563 to 1,744 s each on 32 vCPUs (AMD EPYC, Intel Xeon).", "r²SCAN single point with optical matrix elements, in VASP, 6 runs (212 atoms): 1,882 to 3,052 s each on 32 vCPUs (AMD EPYC, Intel Xeon).", "PBEsol single point with optical matrix elements, in VASP, 6 runs (212 atoms): 965 to 2,095 s each on 32 vCPUs (AMD EPYC, Intel Xeon).", "LDA single point with optical matrix elements, in VASP, 6 runs (212 atoms): 1,226 to 2,000 s each on 32 vCPUs (AMD EPYC, Intel Xeon)."]}